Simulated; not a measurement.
{"formula": "CaMg2Bi2", "space_group": "P-3m1", "property": "point defect", "of": {"defect": "Li on Ca's site"}, "method": {"name": "r²SCAN+rVV10 supercell at one k-point, searched from several starting structures in PBEsol, corrected for its size, and set against HSE06's band edges", "program": "VASP 6.6.1, with our DFT code for the band edges and the permittivity, and pydefect 0.10.1 for the correction", "known_error": "Twenty-four acceptors' levels were 0.26 eV from measured ones on average, and mostly too deep; formation energies were 0.5 eV off for Schottky and Frenkel pairs, nearly all in halides, and a like calculation of neutral oxygen vacancies was 0.8 eV off."}, "notes": ["Charges from +1 to −1 were calculated, in a supercell of 50 atoms whose images lie 11.2 Å apart. There, at one mean-value k-point, away from Γ, VASP relaxed six defect structures with PBEsol, and then, with r²SCAN+rVV10, the best at each charge that the defect held. A relaxation stops, often at its first step in the second functional, once it is predicted to gain under 4 meV more in the first or 8 meV in the second, and that gain is counted. One that runs out of steps may have up to 50 meV left. The size correction (after Kumagai and Oba) uses a static permittivity of 16.1 to 18.0 by axis.", "Only the nearest neighbours are listed, so longer bonds may be left out.", "The remaining notes are on the crystal's structure and ground state.", "The ground state's two gaps alone don't show whether spin–orbit coupling has inverted the bands.", "Without spin–orbit coupling, the gap in r²SCAN+rVV10 of a compound of Pb, Bi or Po can be far wider than the real one, as it is in PbTe and Bi₂Te₃.", "With spin–orbit coupling a gap in r²SCAN+rVV10 is usually too narrow, unless the bands are inverted, so it needn't be nearer the real one than the gap without."], "structure": {"cell": {"a": 4.735, "c": 7.652}, "sites": [["Ca", "1a", 0, 0, 0], ["Mg", "2d", "1/3", "2/3", 0.3715], ["Bi", "2d", "1/3", "2/3", 0.7591]], "relaxed_in": "r²SCAN+rVV10", "starting_structure": "a measured one from the Crystallography Open Database"}, "values": {"host_band_gap_eV": 1.12, "stable_charges": [0, -1], "transition_levels": [{"charges": "0/-1", "above_valence_band_eV": 0.01, "below_conduction_band_eV": 1.1, "kind": "shallow acceptor"}], "formation_energy_with_fermi_level_at_valence_band_top_eV": {"0": 0.43, "-1": 0.45}, "formation_energy_with_fermi_level_in_mid_gap_eV": -0.11, "growth_for_these_energies": {"favours_the_defect": "most", "chemical_potentials_from_elements_at_0_K_eV": {"Li": -1.06, "Ca": -2.45}, "in_equilibrium_with": ["elemental Bi", "solid Mg₃Bi₂ from the Materials Project", "solid LiMgBi from the Materials Project"]}}, "ground_state": {"method": "r²SCAN+rVV10", "program": "our DFT code", "energy_above_hull_meV_per_atom": 0, "magnetic_order": "none"}, "notes_on_the_results": {"notes": ["Aligned by the mean electrostatic potential, HSE06's valence-band top lies 0.13 eV below r²SCAN+rVV10's, and its conduction-band bottom 0.01 eV below r²SCAN+rVV10's, whose gap is 1.00 eV with the supercell's settings. These values leave out spin–orbit coupling, which narrows the ground state's gap by 0.58 eV. Unless it is said below, a deep level stays put while those edges move, so its depth changes by that edge's shift.", "The level (0/−1) is shallow: no deeper state of its hole was found by a search that began in PBEsol, and a hydrogen-like model with a calculated band mass of 0.29 free-electron masses binds it by roughly 0.014 eV.", "At a charge of −1, it has 6 Bi at 3.23 to 3.27 Å and 6 Mg at 3.90 to 3.93 Å, where Ca had 6 Bi at 3.30 Å and 6 Mg at 3.94 Å.", "With the Fermi level less than 0.67 eV below the conduction-band bottom its energy is below zero, so it would form until it had pushed the Fermi level back."]}, "run_times": {"this_property": ["Our DFT code, r²SCAN single point, 2 runs (5 atoms): 6 s (75 k-points) and 9 s (288 k-points) on 4 vCPUs (Intel Xeon).", "Our DFT code, r²SCAN single point with band energies, 3 runs (5 atoms): from 6 s (75 k-points, bands at 25 k-points) to 10 s (75 k-points, bands at 68 k-points) on 4 vCPUs, summing to 22 s.", "Our DFT code, HSE06 single point (5 atoms, 144 k-points): 21 s on 16 vCPUs (AMD EPYC).", "Our DFT code, r²SCAN DFPT Γ-point phonons, permittivity and Born charges with their ground state (5 atoms, 196 k-points, further k-points of its own for the field's response): 39 s on 16 vCPUs (AMD EPYC).", "pydefect, finite-size charge corrections, 5 runs: 2 to 4 s each on 4 vCPUs (Intel Xeon), summing to 15 s.", "Its runs, timed or not, include those on the perfect crystal, and any on an element, but not those behind its hull of competing phases."]}}